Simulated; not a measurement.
{"formula": "K2Tl3NpO6", "space_group": "C2/m", "property": "Bader charges", "method": {"name": "r²SCAN, with Bader's analysis of the density", "program": "our DFT code", "known_error": "In our tests on over 100 crystals, our DFT code's and VASP's mean charges of an element differed by 0.01 e in the median, and by about 0.3 e at most, in perchlorates, where our DFT code's match a calculation with all the electrons."}, "notes": ["Sites are numbered by element in the order of the structure's list, and are given only where an element's atoms differ by 0.05 e or more.", "A Bader charge is not an oxidation state: in a salt it's usually smaller, and in an alloy it also counts how the atoms share the space.", "Our own script averages the atoms' charges, and gives any maximum of the density on a bond between two like atoms of a non-metal or metalloid to those atoms.", "The values leave out spin–orbit coupling.", "The remaining notes are on the crystal's structure and ground state.", "Where empty 5f levels set the gap, that in r²SCAN can be far narrower than a hybrid functional's, and we haven't tested it against measurement.", "With spin–orbit coupling a gap in r²SCAN is usually too narrow, so it needn't be nearer the real one than the gap without."], "structure": {"cell": {"a": 6.567, "b": 11.455, "c": 6.408, "beta": 107.65}, "sites": [["K", "4g", 0, 0.1684, 0], ["Tl", "2c", 0, 0, 0.5], ["Tl", "4h", 0, 0.3428, 0.5], ["Np", "2b", 0, 0.5, 0], ["O", "4i", 0.3203, 0, 0.2348], ["O", "8j", 0.1878, 0.379, 0.173]], "relaxed_in": "r²SCAN", "starting_structure": "a calculated one from the Alexandria database"}, "values": {"mean_charges_e": {"K": 0.84, "Tl": 0.68, "Np": 2.85, "O": -1.1}, "charges_of_unlike_sites_e": {"Tl1": 0.72, "Tl2": 0.67, "O1": -1.17, "O2": -1.07}, "mean_basin_volumes_Å3": {"K": 19.2, "Tl": 29.1, "Np": 13.3, "O": 15.1}}, "ground_state": {"method": "r²SCAN", "program": "our DFT code", "energy_above_hull_meV_per_atom": 59, "magnetic_order": "none"}, "run_times": {"this_property": ["Our DFT code, r²SCAN single point with Bader charges (12 atoms, 192 k-points): 52 s on 4 vCPUs (Intel Xeon)."]}}